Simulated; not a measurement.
{"material": "amorphous Tb₀.₆In₀.₄O₁.₅ on monolayer WSe₂", "family": "amorphous insulators on monolayer channels", "design": {"channel": "WSe2", "host": "Tb", "guest": "In", "share": 0.4, "nitrogen": 0}, "what": "one periodic stack of amorphous Tb₀.₆In₀.₄O₁.₅ and monolayer WSe₂, with two interfaces", "formula": "In20Tb30W12H8O79Se24", "method": "A stack is periodic, with one perfect trigonal prismatic sheet of 12 formula units between the two faces of a film of the insulator. The film was melted and quenched alone by the learned potential PET-MAD, with every mass set to 25 u, and four hydrogens on each face, which extra anions balance (two H₂O in an oxide). Restraints kept it within 21 Å, the anions apart, and each hydrogen on an anion near its face. That potential, with D3's dispersion, laid the sheet on the film and set the stack's height. Then r²SCAN+rVV10 relaxed its atoms for up to about eight steps at Γ, and r²SCAN at one other k-point lined up the sheet and the film's middle by the potentials at their atoms. The insulator's edges are medians over 6 cells of the glass alone, which PET-MAD quenched and r²SCAN relaxed. They are from PBE0 with 1/ε∞ of exact exchange, in one snapshot of PET-MAD's zero-point and 300 K vibrations. The sheet is cut from the 2H crystal, as r²SCAN+rVV10 relaxes that. Its edges are the free sheet's in HSE06, each moved as spin–orbit coupling moves r²SCAN's. The code is our DFT code, but for the crystal, the spin–orbit shifts and the glass's ε∞, which are VASP's.", "check_against_measurements": {"summary": "This method failed its check, against 20 barriers for holes by photoemission on MoS₂ and WS₂ of one or more layers. A change of insulator was 1.31 eV off (root mean square), where 0.5 was allowed and predicting no change gives 1.28. The values were 1.0 eV off, and the worst, one each of TiO₂ and ZnO, 2.5 eV. Three changes of channel on silica were 0.95 eV off, against 0.57. Six conduction edges by internal photoemission were from 0.4 eV too low to 1.4 eV too high. These figures are from before hydrogen was tethered to the anions in the melt. The channel's gap, which the barrier for electrons subtracts, is unchecked, as are the density, the permittivity and the bonds.", "properties": {}}, "known_limit": "Where our DFT code holds a lanthanide's 4f shell in the core, it uses pslibrary's PAW files with an added f projector. That projector was set by agreement with VASP, so a repeat in VASP isn't wholly independent.", "caveats": ["The barriers rest on the dipoles of the film's faces, which the potential and the assumed amount of hydrogen set, and the standard errors leave that out. The potential feels no long-range field, and nothing keeps a film unpolarised. So a stack's barriers are for the film's middle, between faces whose own can differ by 2 eV. An insulator that is grown on a sheet may meet it quite differently, and its screening of the sheet's gap isn't included.", "A stack has a gap if r²SCAN gives it over 0.3 eV at its one k-point. The others are averaged in, and the mean is unsound if they are the majority.", "The learned potential treated Tb as Y. DFT has Tb with its 4f shell in the core, so the edges leave out any 4f levels.", "By our own rule, a cell is partly crystallised if its cations' strongest Bragg peak is over half a perfect crystal's. Glassy ones have 0.15 to 0.4 of it, and some lie between.", "The hybrid's gaps of these glasses can miss those of real films by about 2 eV either way. Silica's is 9.9 eV against a measured 8.9 (Afanas'ev and Stesmans, 2000).", "The quick quench leaves defects in some films, such as molecules of water, or silicon with under four anions."], "this_stack": {"electron_barrier_ev": 1.288, "hole_barrier_ev": 1.205, "r2scan_gap_at_one_k_point_ev": 1.953}, "mean_of_all_stacks": {"electron_barrier_ev": 1.053, "hole_barrier_ev": 1.439, "percent_with_a_gap": 93.75}, "partly_crystallised": false, "strongest_bragg_peak_of_the_cations": 0.233, "closest_pair_across_without_hydrogen": {"atoms": "Se–O", "angstrom": 3.05}, "hydrogens_on_no_anion": 0, "oxygens_with_two_or_more_hydrogens": 0, "quench_ps": 15.3, "structure_from_learned_potential": {"lattice_angstrom": [[11.424, 0.0, 0.0], [-5.712, 9.894, 0.0], [0.0, 0.0, 26.676]], "sites_fractional": [["W", 0.1824, 0.6908, 0.0717], ["Se", 0.8507, 0.3576, 0.0084], ["Se", 0.8494, 0.3576, 0.1335], ["W", 0.3533, 0.0259, 0.0704], ["Se", 0.0176, 0.6912, 0.0088], ["Se", 0.0149, 0.69, 0.1333], ["W", 0.1839, 0.193, 0.0701], ["Se", 0.8516, 0.8584, 0.008], ["Se", 0.8498, 0.8576, 0.1325], ["W", 0.3506, 0.5247, 0.0709], ["Se", 0.0168, 0.1925, 0.0081], ["Se", 0.017, 0.1906, 0.133], ["W", 0.5196, 0.8585, 0.0707], ["Se", 0.1827, 0.5253, 0.0099], ["Se", 0.183, 0.5241, 0.1336], ["W", 0.5173, 0.3583, 0.0699], ["Se", 0.1846, 0.0244, 0.0084], ["Se", 0.186, 0.0263, 0.131], ["W", 0.6842, 0.6907, 0.0701], ["Se", 0.3502, 0.3589, 0.0078], ["Se", 0.3506, 0.3578, 0.1326], ["W", 0.8503, 0.025, 0.0705], ["Se", 0.5166, 0.6907, 0.0081], ["Se", 0.5189, 0.6914, 0.1325], ["W", 0.6839, 0.1912, 0.0708], ["Se", 0.3498, 0.8564, 0.0094], ["Se", 0.3535, 0.8581, 0.1327], ["W", 0.8498, 0.5239, 0.0706], ["Se", 0.5181, 0.1911, 0.0076], ["Se", 0.5179, 0.1932, 0.1326], ["W", 0.0167, 0.8568, 0.0707], ["Se", 0.6845, 0.5243, 0.0076], ["Se", 0.683, 0.524, 0.1326], ["W", 0.0156, 0.3572, 0.0713], ["Se", 0.6842, 0.0253, 0.0082], ["Se", 0.6843, 0.025, 0.1332], ["O", 0.4137, 0.3784, 0.7758], ["O", 0.3613, 0.3322, 0.6317], ["O", 0.2628, 0.0105, 0.3173], ["O", 0.8542, 0.464, 0.4279], ["O", 0.2266, 0.3935, 0.7161], ["Tb", 0.6751, 0.7083, 0.6333], ["Tb", 0.2088, 0.8527, 0.757], ["Tb", 0.8866, 0.0559, 0.7203], ["O", 0.4711, 0.6411, 0.4467], ["O", 0.8094, 0.7136, 0.8163], ["In", 0.2953, 0.4026, 0.2955], ["O", 0.6139, 0.4381, 0.3708], ["O", 0.7606, 0.996, 0.7922], ["O", 0.0973, 0.1077, 0.6945], ["O", 0.519, 0.6859, 0.7988], ["O", 0.7047, 0.9329, 0.3006], ["Tb", 0.2614, 0.8946, 0.561], ["Tb", 0.8811, 0.3139, 0.603], ["Tb", 0.2751, 0.7145, 0.2535], ["O", 0.1482, 0.9801, 0.5136], ["O", 0.0855, 0.1403, 0.5824], ["O", 0.5442, 0.7008, 0.5704], ["O", 0.8532, 0.8404, 0.5754], ["O", 0.8322, 0.3893, 0.7605], ["Tb", 0.8699, 0.524, 0.8298], ["O", 0.4293, 0.1485, 0.5497], ["In", 0.6221, 0.0537, 0.2837], ["O", 0.0416, 0.7966, 0.6998], ["O", 0.0787, 0.1534, 0.8504], ["In", 0.6621, 0.2936, 0.4136], ["Tb", 0.5159, 0.2414, 0.7817], ["O", 0.4658, 0.6224, 0.6741], ["Tb", 0.8891, 0.9487, 0.8415], ["O", 0.6876, 0.5707, 0.4919], ["O", 0.0061, 0.5877, 0.8987], ["O", 0.0925, 0.2859, 0.2765], ["In", 0.8747, 0.7653, 0.7413], ["O", 0.9249, 0.2257, 0.6696], ["O", 0.3877, 0.2933, 0.2715], ["Tb", 0.7847, 0.6209, 0.4122], ["O", 0.9964, 0.1196, 0.4468], ["O", 0.512, 0.1336, 0.2516], ["In", 0.5923, 0.9912, 0.4757], ["In", 0.0686, 0.3299, 0.8479], ["Tb", 0.34, 0.6128, 0.6008], ["Tb", 0.0431, 0.9423, 0.6363], ["O", 0.9569, 0.2772, 0.5301], ["In", 0.443, 0.4339, 0.6989], ["In", 0.3187, 0.1593, 0.4885], ["O", 0.9832, 0.7171, 0.3806], ["Tb", 0.88, 0.6663, 0.5454], ["O", 0.9379, 0.3289, 0.3568], ["O", 0.3971, 0.8673, 0.502], ["O", 0.8895, 0.3334, 0.8596], ["O", 0.8035, 0.4348, 0.2767], ["O", 0.7053, 0.9025, 0.8878], ["Tb", 0.6332, 0.3368, 0.5314], ["O", 0.851, 0.4545, 0.5464], ["In", 0.1599, 0.3347, 0.5369], ["In", 0.7873, 0.2041, 0.8012], ["Tb", 0.5825, 0.323, 0.2994], ["O", 0.1, 0.5704, 0.291], ["O", 0.2608, 0.9956, 0.6337], ["O", 0.9816, 0.2372, 0.7723], ["Tb", 0.9224, 0.0684, 0.2764], ["In", 0.0604, 0.282, 0.3985], ["In", 0.1505, 0.2715, 0.649], ["O", 0.1343, 0.4805, 0.4269], ["Tb", 0.5489, 0.7699, 0.3525], ["Tb", 0.0245, 0.4168, 0.7246], ["O", 0.3018, 0.0779, 0.7745], ["O", 0.5428, 0.303, 0.7016], ["O", 0.2746, 0.0406, 0.4194], ["Tb", 0.2029, 0.6644, 0.8554], ["O", 0.2426, 0.2923, 0.372], ["Tb", 0.341, 0.6156, 0.7479], ["O", 0.1952, 0.4791, 0.9007], ["O", 0.0607, 0.0092, 0.2382], ["In", 0.8528, 0.9391, 0.4134], ["Tb", 0.9575, 0.006, 0.5215], ["O", 0.7157, 0.5536, 0.6078], ["O", 0.6454, 0.422, 0.8307], ["Tb", 0.5504, 0.8881, 0.8271], ["In", 0.602, 0.5637, 0.8013], ["O", 0.5074, 0.3056, 0.4569], ["In", 0.3088, 0.6757, 0.4621], ["O", 0.1843, 0.6449, 0.7117], ["O", 0.0712, 0.6875, 0.5003], ["In", 0.6258, 0.7138, 0.5017], ["O", 0.1998, 0.8487, 0.2266], ["O", 0.9824, 0.0387, 0.3505], ["Tb", 0.9952, 0.4671, 0.4918], ["O", 0.4252, 0.8548, 0.3037], ["O", 0.2816, 0.3204, 0.4832], ["O", 0.7322, 0.9234, 0.4846], ["Tb", 0.4338, 0.1868, 0.6311], ["O", 0.2377, 0.7543, 0.4041], ["O", 0.1626, 0.5039, 0.8002], ["Tb", 0.2999, 0.0795, 0.2429], ["In", 0.7322, 0.4441, 0.6698], ["O", 0.907, 0.822, 0.4644], ["O", 0.5437, 0.9214, 0.4024], ["O", 0.2283, 0.5476, 0.5238], ["In", 0.1797, 0.0901, 0.3628], ["O", 0.0688, 0.7133, 0.8091], ["O", 0.8151, 0.1777, 0.2513], ["O", 0.7172, 0.7589, 0.3836], ["O", 0.9886, 0.9661, 0.7726], ["O", 0.5829, 0.1673, 0.3505], ["O", 0.4186, 0.5506, 0.3454], ["O", 0.6629, 0.2715, 0.6122], ["O", 0.1416, 0.4202, 0.6084], ["O", 0.6727, 0.1966, 0.4802], ["O", 0.6899, 0.5829, 0.7169], ["O", 0.3463, 0.5666, 0.2406], ["Tb", 0.0448, 0.5654, 0.3724], ["In", 0.9551, 0.3635, 0.2791], ["O", 0.0482, 0.7729, 0.5954], ["Tb", 0.1056, 0.8358, 0.4457], ["O", 0.9306, 0.4828, 0.6581], ["Tb", 0.4305, 0.4393, 0.4173], ["O", 0.3494, 0.7946, 0.7906], ["Tb", 0.1822, 0.1797, 0.7725], ["In", 0.0985, 0.6811, 0.6506], ["O", 0.5815, 0.0973, 0.8048], ["O", 0.8326, 0.8671, 0.6806], ["O", 0.2821, 0.7558, 0.6115], ["O", 0.4003, 0.8158, 0.8915], ["Tb", 0.3854, 0.9555, 0.3693], ["H", 0.1112, 0.8231, 0.2394], ["H", 0.4025, 0.5649, 0.2141], ["H", 0.8554, 0.5312, 0.2724], ["H", 0.0263, 0.9627, 0.2068], ["H", 0.6733, 0.8647, 0.9205], ["H", 0.4195, 0.8304, 0.9267], ["H", 0.9818, 0.5082, 0.9185], ["H", 0.2745, 0.4753, 0.9098]]}, "structure_after_r2scan": {"lattice_angstrom": [[11.424, 0.0, 0.0], [-5.712, 9.894, 0.0], [0.0, 0.0, 26.676]], "sites_fractional": [["W", 0.1975, 0.7685, 0.0674], ["Se", 0.8638, 0.4322, 0.005], ["Se", 0.8644, 0.4336, 0.1298], ["W", 0.3666, 0.1027, 0.0665], ["Se", 0.0317, 0.7675, 0.004], ["Se", 0.0294, 0.7659, 0.1296], ["W", 0.1968, 0.2672, 0.0663], ["Se", 0.8661, 0.9351, 0.0047], ["Se", 0.8643, 0.9343, 0.1297], ["W", 0.3641, 0.6009, 0.0671], ["Se", 0.0304, 0.2679, 0.0039], ["Se", 0.0316, 0.2674, 0.1301], ["W", 0.5333, 0.9357, 0.0669], ["Se", 0.1974, 0.6022, 0.0049], ["Se", 0.1986, 0.6023, 0.1301], ["W", 0.533, 0.4342, 0.0662], ["Se", 0.1979, 0.1003, 0.004], ["Se", 0.1997, 0.1022, 0.1288], ["W", 0.6988, 0.7671, 0.0671], ["Se", 0.3647, 0.4345, 0.0041], ["Se", 0.3655, 0.4327, 0.128], ["W", 0.8646, 0.1017, 0.0672], ["Se", 0.5317, 0.767, 0.0053], ["Se", 0.5318, 0.7678, 0.1297], ["W", 0.6975, 0.2656, 0.0674], ["Se", 0.3649, 0.9347, 0.0045], ["Se", 0.3668, 0.9359, 0.1291], ["W", 0.8647, 0.6006, 0.0666], ["Se", 0.5331, 0.2675, 0.0036], ["Se", 0.5323, 0.2687, 0.1297], ["W", 0.0317, 0.9335, 0.0672], ["Se", 0.6994, 0.6015, 0.0037], ["Se", 0.6983, 0.6001, 0.1295], ["W", 0.0318, 0.434, 0.0673], ["Se", 0.6987, 0.1009, 0.0038], ["Se", 0.6981, 0.1004, 0.1305], ["O", 0.4104, 0.3654, 0.777], ["O", 0.3537, 0.3192, 0.6321], ["O", 0.2647, 0.9916, 0.315], ["O", 0.8491, 0.4405, 0.4279], ["O", 0.222, 0.3778, 0.7176], ["Tb", 0.672, 0.6911, 0.6346], ["Tb", 0.206, 0.8386, 0.759], ["Tb", 0.8802, 0.038, 0.7236], ["O", 0.468, 0.6236, 0.4457], ["O", 0.8068, 0.6952, 0.818], ["In", 0.2918, 0.3789, 0.2947], ["O", 0.6069, 0.4156, 0.3702], ["O", 0.7617, 0.982, 0.7973], ["O", 0.0924, 0.0915, 0.6968], ["O", 0.52, 0.6738, 0.8002], ["O", 0.7018, 0.9115, 0.3014], ["Tb", 0.2581, 0.8766, 0.5616], ["Tb", 0.8758, 0.2951, 0.6044], ["Tb", 0.2753, 0.6878, 0.2546], ["O", 0.1404, 0.9603, 0.5142], ["O", 0.0829, 0.1236, 0.5842], ["O", 0.5391, 0.6801, 0.5709], ["O", 0.8497, 0.8235, 0.5771], ["O", 0.8299, 0.3726, 0.7654], ["Tb", 0.865, 0.5096, 0.8326], ["O", 0.4228, 0.1308, 0.5497], ["In", 0.621, 0.0345, 0.2849], ["O", 0.0382, 0.7793, 0.7012], ["O", 0.0779, 0.1374, 0.8537], ["In", 0.6555, 0.2705, 0.4133], ["Tb", 0.5152, 0.2263, 0.7831], ["O", 0.4631, 0.6069, 0.6761], ["Tb", 0.8886, 0.9309, 0.8451], ["O", 0.6786, 0.5454, 0.4929], ["O", 0.001, 0.5732, 0.9026], ["O", 0.0884, 0.2594, 0.2766], ["In", 0.8727, 0.7489, 0.743], ["O", 0.9198, 0.2093, 0.6728], ["O", 0.3845, 0.2713, 0.269], ["Tb", 0.7779, 0.5968, 0.4129], ["O", 0.9886, 0.0974, 0.4464], ["O", 0.5141, 0.114, 0.249], ["In", 0.5896, 0.9724, 0.4766], ["In", 0.0683, 0.3143, 0.852], ["Tb", 0.3345, 0.5914, 0.6031], ["Tb", 0.0385, 0.9255, 0.6375], ["O", 0.9515, 0.2528, 0.5309], ["In", 0.4371, 0.4171, 0.7001], ["In", 0.3121, 0.1381, 0.4878], ["O", 0.9774, 0.6953, 0.3808], ["Tb", 0.8777, 0.6496, 0.5455], ["O", 0.9348, 0.3049, 0.3577], ["O", 0.3919, 0.849, 0.5015], ["O", 0.8896, 0.3173, 0.8651], ["O", 0.806, 0.4159, 0.2783], ["O", 0.6986, 0.8766, 0.8911], ["Tb", 0.6282, 0.3208, 0.5312], ["O", 0.8477, 0.4359, 0.5476], ["In", 0.1564, 0.3152, 0.5386], ["In", 0.7872, 0.1897, 0.8061], ["Tb", 0.5815, 0.3043, 0.2977], ["O", 0.0973, 0.5457, 0.2913], ["O", 0.2574, 0.9775, 0.635], ["O", 0.9805, 0.2216, 0.7758], ["Tb", 0.919, 0.0398, 0.2757], ["In", 0.0601, 0.2617, 0.3993], ["In", 0.1423, 0.2543, 0.6512], ["O", 0.1323, 0.4594, 0.4273], ["Tb", 0.544, 0.7488, 0.3541], ["Tb", 0.0203, 0.4004, 0.7272], ["O", 0.3003, 0.0649, 0.7758], ["O", 0.538, 0.2874, 0.7022], ["O", 0.2691, 0.019, 0.4186], ["Tb", 0.1989, 0.6488, 0.8584], ["O", 0.2391, 0.269, 0.3714], ["Tb", 0.3383, 0.5991, 0.7506], ["O", 0.1929, 0.4639, 0.9061], ["O", 0.0598, 0.9845, 0.2351], ["In", 0.8485, 0.9163, 0.4136], ["Tb", 0.9526, 0.99, 0.5225], ["O", 0.7114, 0.5355, 0.6076], ["O", 0.6395, 0.4062, 0.8332], ["Tb", 0.5477, 0.8718, 0.8305], ["In", 0.5994, 0.5485, 0.8018], ["O", 0.5007, 0.2828, 0.4557], ["In", 0.3037, 0.6546, 0.4634], ["O", 0.181, 0.6295, 0.7142], ["O", 0.0682, 0.6656, 0.5007], ["In", 0.6193, 0.6917, 0.5021], ["O", 0.2021, 0.8225, 0.2248], ["O", 0.9787, 0.0092, 0.3501], ["Tb", 0.9876, 0.4422, 0.4917], ["O", 0.4235, 0.8337, 0.3047], ["O", 0.2736, 0.2987, 0.4829], ["O", 0.7273, 0.9019, 0.4855], ["Tb", 0.4269, 0.1726, 0.6311], ["O", 0.2334, 0.7324, 0.4044], ["O", 0.1618, 0.487, 0.8039], ["Tb", 0.3013, 0.0577, 0.2401], ["In", 0.7266, 0.4274, 0.6696], ["O", 0.8989, 0.7967, 0.4661], ["O", 0.5452, 0.9069, 0.403], ["O", 0.2267, 0.5266, 0.5252], ["In", 0.1778, 0.0678, 0.3604], ["O", 0.0647, 0.6983, 0.8114], ["O", 0.8129, 0.1539, 0.2506], ["O", 0.7132, 0.7366, 0.3836], ["O", 0.9853, 0.9497, 0.7746], ["O", 0.5795, 0.1469, 0.3491], ["O", 0.4087, 0.5293, 0.3446], ["O", 0.6567, 0.2537, 0.6127], ["O", 0.1306, 0.4012, 0.61], ["O", 0.6687, 0.1783, 0.4808], ["O", 0.6884, 0.5675, 0.7176], ["O", 0.343, 0.5397, 0.2381], ["Tb", 0.0407, 0.5437, 0.3723], ["In", 0.9517, 0.337, 0.2804], ["O", 0.045, 0.7548, 0.5965], ["Tb", 0.1003, 0.8147, 0.4459], ["O", 0.925, 0.4648, 0.6603], ["Tb", 0.4242, 0.4183, 0.4171], ["O", 0.3445, 0.7782, 0.794], ["Tb", 0.1794, 0.1664, 0.7748], ["In", 0.0945, 0.6634, 0.6523], ["O", 0.5808, 0.0818, 0.8069], ["O", 0.8302, 0.8505, 0.6826], ["O", 0.2785, 0.7373, 0.6126], ["O", 0.3966, 0.7966, 0.8955], ["Tb", 0.3825, 0.9349, 0.3701], ["H", 0.1161, 0.7936, 0.2409], ["H", 0.3573, 0.5064, 0.2069], ["H", 0.8621, 0.5113, 0.272], ["H", 0.022, 0.913, 0.2106], ["H", 0.6641, 0.8225, 0.9209], ["H", 0.4262, 0.7924, 0.9287], ["H", 0.9765, 0.486, 0.9168], ["H", 0.2778, 0.4659, 0.9099]]}, "definitions": "The barrier for holes is the channel's valence edge less the insulator's, and that for electrons is the insulator's conduction edge less the channel's. By our own rule, the glass's valence edge passes over one filled level for every 20 anions, which in oxides usually puts it 0.2 to 0.7 eV under the highest, and with nitrogen can put it further. Its conduction edge passes over up to as many empty levels that are spread over fewer than ten atoms.", "run_times": ["r²SCAN and HSE06 on the channel in our DFT code, 2 runs (3 to 12 atoms): 24 to 45 s each on 16 vCPUs (AMD EPYC, Intel Xeon).", "melt, quench and vibrations of the glass with PET-MAD, 6 runs (100 atoms): 1,605 to 2,419 s each on 4 vCPUs (AMD EPYC).", "r²SCAN relaxation of the glass in our DFT code, 6 runs (100 atoms): 94 to 527 s each on 16 vCPUs (AMD EPYC).", "levels of the glass in our DFT code, once with HSE06 and twice with dielectric-dependent PBE0, 6 runs (100 atoms): 306 to 399 s each on 16 vCPUs (AMD EPYC, Intel Xeon).", "melt and quench of the film with PET-MAD, 16 runs (137 atoms): 2,059 to 2,475 s each on 4 vCPUs (AMD EPYC).", "relaxation of the sheet on the film with PET-MAD and D3, 16 runs (173 atoms): 570 to 3,611 s each on 4 vCPUs (AMD EPYC).", "r²SCAN+rVV10 relaxation of the stack in our DFT code, 16 runs (173 atoms): 100 to 329 s each on 16 vCPUs (AMD EPYC, Intel Xeon)."]}